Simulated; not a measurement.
{"formula": "Sr4Al3Sn", "space_group": "Pmm2", "property": "relaxed structure and formation energy", "method": {"name": "r²SCAN", "program": "dft", "known_error": "On alloys and other crystals with few anions or none in our tests, it missed measured formation enthalpies by 0.05 eV per atom and volumes by 1.5% on average. Its competing phases and elements may have used any of our builds. Put on one zero, their energies agreed within 0.13 meV per atom in nine of ten, but about one magnetic run in fifty ended in another state."}, "notes": ["The values with spin–orbit coupling rest on a further run, with no atom moved and the spins started along c. All the others leave it out.", "The hull is built from a list of measured and predicted phases of these elements, in the same method. Most of those were relaxed by a learned potential and then loosely by DFT, which in a few left the potential's cell as it was.", "The states at the Fermi level are averaged over about 0.1 eV.", "A label such as Sr1 counts that element's sites, in the structure's order.", "The formation energy is relative to fcc Sr (ferromagnetic in r²SCAN, unlike the real metal; the moments lower that metal by about 8 meV per Sr atom), fcc Al and grey Sn.", "Our list of phases has no other structure of this formula, so none was compared.", "r²SCAN puts grey tin, the reference for Sn, about 0.1 eV per atom too far below white tin, the metal (against the real difference in Mehl et al., arXiv:2010.07168). So a metal's formation energy can be about 0.1 eV too high for each Sn atom, as our fit to measured intermetallics also finds, with a wide scatter. That changes its energy above the hull only where elemental Sn is a competing phase."], "caution": "Some of these results are doubtful; see the notes after them.", "values": {"formation_energy_eV_per_atom": -0.385, "energy_above_hull_meV_per_atom": 80, "cohesive_energy_eV_per_atom": 3.04, "band_gap_eV": 0.0, "states_at_fermi_level_per_eV_per_atom": 0.59, "unenhanced_sommerfeld_coefficient_mJ_per_K2_per_mol_of_atoms": 1.38, "density_g_per_cm3": 3.35, "volume_Å3_per_atom": 34.04, "magnetic_order": "ferromagnetic", "kind_of_order_is_decided_in_this_method": false, "net_moment_μB_per_formula_unit": 0.67, "formation_energy_with_spin_orbit_eV_per_atom": -0.386, "band_gap_with_spin_orbit_eV": 0.0, "states_at_fermi_level_with_spin_orbit_per_eV_per_atom": 0.59, "dimensions_of_bonding": 3, "is_polar": true, "nearest_neighbours_Å": {"Al–Al": 2.65, "Al–Sn": 2.81, "Sr–Al": 3.42, "Sr–Sn": 3.47}, "neighbours": {"Sr1": "4 Sn at 3.47 Å, 3 Al (2 at 3.54 and 1 at 3.66 Å) and 6 Sr (2 at 4.13 and 4 at 4.28 Å)", "Sr2": "7 Al (2 at 3.43, 4 at 3.51 and 1 at 3.54 Å) and 6 Sr (2 at 4.08 and 4 at 4.27 Å)", "Sr3": "5 Al (4 at 3.48 and 1 at 3.66 Å), 2 Sn at 3.57 Å and 6 Sr (2 at 4.13 and 4 at 4.27 Å)", "Sr4": "6 Al (2 at 3.42 and 4 at 3.51 Å), 1 Sn at 3.52 Å and 6 Sr (2 at 4.08 and 4 at 4.28 Å)", "Al1 and Al3": "2 Al at 2.65 Å (118° apart) and 7 Sr at 3.42 to 3.66 Å", "Al2": "2 Sn at 2.81 Å (108° apart) and 7 Sr (4 at 3.48 and 3 at 3.54 Å)", "Sn": "2 Al at 2.81 Å (108° apart) and 7 Sr (4 at 3.47, 1 at 3.52 and 2 at 3.57 Å)"}, "lowest_mixture_of_other_formulas": [{"formula": "Sr7Al10", "space_group": "R-3m", "share_of_atoms": 0.531, "formation_energy_eV_per_atom": -0.29, "structure_is_by_analogy": true}, {"formula": "Sr2Sn", "space_group": "Pnma", "share_of_atoms": 0.375, "formation_energy_eV_per_atom": -0.753, "structure_is_from": "the Materials Project"}, {"formula": "SrAl2", "space_group": "Imma", "share_of_atoms": 0.094, "formation_energy_eV_per_atom": -0.3, "structure_is_from": "the Materials Project"}], "energy_above_that_mixture_meV_per_atom": 80}, "structure": {"cell": {"a": 4.546, "b": 4.945, "c": 12.115}, "sites": [["Sr", "1a", 0, 0, 0], ["Sr", "1b", 0, 0.5, 0.5014], ["Sr", "1c", 0.5, 0, 0.2842], ["Sr", "1d", 0.5, 0.5, 0.7815], ["Al", "1a", 0, 0, 0.6979], ["Al", "1b", 0, 0.5, 0.2091], ["Al", "1c", 0.5, 0, 0.5862], ["Sn", "1d", 0.5, 0.5, 0.072]], "relaxed_in": "r²SCAN", "before_relaxation": {"source": "a guess, made by putting other elements into a known structure and scaling its cell", "space_group": "Pmm2", "cell": {"a": 4.423, "b": 4.95, "c": 12.41}, "sites": [["Sr", "1a", 0, 0, 0], ["Sr", "1b", 0, 0.5, 0.4944], ["Sr", "1c", 0.5, 0, 0.2765], ["Sr", "1d", 0.5, 0.5, 0.7897], ["Al", "1a", 0, 0, 0.7046], ["Al", "1b", 0, 0.5, 0.1934], ["Al", "1c", 0.5, 0, 0.5776], ["Sn", "1d", 0.5, 0.5, 0.0746]]}}, "notes_on_the_results": {"notes": ["DFT reaches this structure both by itself and after a learned potential has taken the relaxation's first steps. No distortion of lower symmetry was looked for, except any that an order of spins or orbitals brings, so the crystal may be unstable against one.", "The magnetic order is undecided, since no order with opposed spins was tried. DFT often gives a metal weak moments that the real one lacks, so this one's may not be real."]}, "run_times": {"relaxation_and_ground_state": ["The learned potential PET-MAD, first guess at the structure, which DFT may not use (8 atoms): 13 s on 4 vCPUs (AMD EPYC).", "r²SCAN single point, 5 runs (8 atoms): from 13 s (120 k-points, light settings) to 25 s (40 k-points, spin-polarised) on 4 vCPUs (AMD EPYC), summing to 1.7 min.", "r²SCAN single point (8 atoms, 336 k-points, spin-polarised): 25 s on 16 vCPUs (AMD EPYC).", "r²SCAN relaxation (8 atoms, 128 k-points, spin-polarised, 6 steps): 28 s on 16 vCPUs (AMD EPYC).", "r²SCAN relaxation (8 atoms, 60 k-points, 7 steps): 20 s on 4 vCPUs (AMD EPYC).", "r²SCAN single point with band energies (8 atoms, 336 k-points, bands at 177 k-points, spin-polarised): 21 s on 16 vCPUs (AMD EPYC).", "r²SCAN single point with density of states (8 atoms, 72 k-points, 576-point k-mesh for the density of states, spin-polarised): 13 s on 16 vCPUs (AMD EPYC).", "r²SCAN+SOC single point with density of states (8 atoms, 72 k-points, 576-point k-mesh for the density of states): 52 s on 16 vCPUs (AMD EPYC).", "Together these used 46 vCPU-minutes."]}}